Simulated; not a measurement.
{"formula": "Zr2S3", "space_group": "C2/m", "property": "shifts of the vibrations at Γ with pressure", "method": {"name": "harmonic modes at Γ, from force constants by perturbation theory in r²SCAN, in cells with 2% less and more volume, with the shape and atoms relaxed", "program": "The DFT code, with our own scripts for the modes and their slopes", "known_error": "In our only test on a metal, Sb, the slope was nearly twice the measured one, while in 14 insulators without moments, half of 62 measured slopes, all under 10 cm⁻¹ per GPa, were met within 0.4."}, "notes": ["A Grüneisen parameter is −d ln ν/d ln V, and a slope is that times the frequency over the bulk modulus, both at zero pressure and 0 K.", "In our tests, two codes' Grüneisen parameters differed by up to 0.15 for lines above 170 cm⁻¹, and mostly by up to 0.4 for those from 90 to 150, and none under 90 was compared. For a line near 90 cm⁻¹ that pressure softens fast, they were −5.9 and −4.4.", "In our tests on 20 non-magnetic metals in r²SCAN, 1.5 times the k-points along each axis changed the highest line's Grüneisen parameter by 3% or less in 18, and by 10 and 14% in the other two.", "The cell's angles change too, so the axes' changes needn't add up to the volume's.", "The k-points can move a metal's low modes far: in our tests a denser mesh raised one by half in one metal, and made a large imaginary one real in another.", "Wavevectors q are in the reciprocal axes of the conventional cell. After ≡ comes the shortest equivalent one."], "caution": "Some of these results are doubtful; see the notes after them.", "values": {"highest_mode_slope_cm-1_per_GPa": 6.1, "highest_mode_gruneisen_parameter": 1.34, "least_gruneisen_parameter_of_modes_from_50_cm-1": 0.74, "modes": [{"frequency_cm-1": 86, "symmetry": "Bg", "allowed_in": "Raman", "gruneisen_parameter": 4.1, "slope_cm-1_per_GPa": 4.2, "kinetic_energy_and_motion": "Zr 86%"}, {"frequency_cm-1": 104, "symmetry": "Bu", "allowed_in": "infrared", "gruneisen_parameter": 2.0, "slope_cm-1_per_GPa": 2.5, "kinetic_energy_and_motion": "Zr 82%, S 18%"}, {"frequency_cm-1": 108, "symmetry": "Bu", "allowed_in": "infrared", "gruneisen_parameter": 4.6, "slope_cm-1_per_GPa": 5.9, "kinetic_energy_and_motion": "Zr 91%"}, {"frequency_cm-1": 109, "symmetry": "Au", "allowed_in": "infrared", "gruneisen_parameter": 2.1, "slope_cm-1_per_GPa": 2.7, "kinetic_energy_and_motion": "Zr 84%, S 16%"}, {"frequency_cm-1": 113, "symmetry": "Bu", "allowed_in": "infrared", "gruneisen_parameter": 1.3, "slope_cm-1_per_GPa": 1.8, "kinetic_energy_and_motion": "Zr 85%, S 15%"}, {"frequency_cm-1": 137, "symmetry": "Ag", "allowed_in": "Raman", "gruneisen_parameter": 0.9, "slope_cm-1_per_GPa": 1.4, "kinetic_energy_and_motion": "Zr 84%, S 16%"}, {"frequency_cm-1": 146, "symmetry": "Au", "allowed_in": "infrared", "gruneisen_parameter": 1.7, "slope_cm-1_per_GPa": 3.0, "kinetic_energy_and_motion": "Zr 95%"}, {"frequency_cm-1": 147, "symmetry": "Bg", "allowed_in": "Raman", "gruneisen_parameter": 0.8, "slope_cm-1_per_GPa": 1.4, "kinetic_energy_and_motion": "Zr 85%"}, {"frequency_cm-1": 155, "symmetry": "Bu", "allowed_in": "infrared", "gruneisen_parameter": 1.9, "slope_cm-1_per_GPa": 3.5, "kinetic_energy_and_motion": "Zr 99%"}, {"frequency_cm-1": 239, "symmetry": "Bg", "allowed_in": "Raman", "gruneisen_parameter": 0.77, "slope_cm-1_per_GPa": 2.2, "kinetic_energy_and_motion": "S 95%"}, {"frequency_cm-1": 240, "symmetry": "Ag", "allowed_in": "Raman", "gruneisen_parameter": 0.74, "slope_cm-1_per_GPa": 2.1, "kinetic_energy_and_motion": "S 96%"}, {"frequency_cm-1": 256, "symmetry": "Bg", "allowed_in": "Raman", "gruneisen_parameter": 1.0, "slope_cm-1_per_GPa": 3.0, "kinetic_energy_and_motion": "S 95%"}, {"frequency_cm-1": 258, "symmetry": "Bu", "allowed_in": "infrared", "gruneisen_parameter": 1.1, "slope_cm-1_per_GPa": 3.4, "kinetic_energy_and_motion": "S 82%, Zr 18%"}, {"frequency_cm-1": 263, "symmetry": "Au", "allowed_in": "infrared", "gruneisen_parameter": 0.96, "slope_cm-1_per_GPa": 3.0, "kinetic_energy_and_motion": "S 98%"}, {"frequency_cm-1": 268, "symmetry": "Au", "allowed_in": "infrared", "gruneisen_parameter": 0.79, "slope_cm-1_per_GPa": 2.5, "kinetic_energy_and_motion": "S 81%, Zr 19%"}, {"frequency_cm-1": 269, "symmetry": "Bg", "allowed_in": "Raman", "gruneisen_parameter": 1.08, "slope_cm-1_per_GPa": 3.4, "kinetic_energy_and_motion": "S 87%; stretches Zr–S"}, {"frequency_cm-1": 272, "symmetry": "Bu", "allowed_in": "infrared", "gruneisen_parameter": 0.86, "slope_cm-1_per_GPa": 2.8, "kinetic_energy_and_motion": "S 70%, Zr 30%; stretches Zr–S"}, {"frequency_cm-1": 278, "symmetry": "Ag", "allowed_in": "Raman", "gruneisen_parameter": 0.86, "slope_cm-1_per_GPa": 2.8, "kinetic_energy_and_motion": "S 94%"}, {"frequency_cm-1": 284, "symmetry": "Au", "allowed_in": "infrared", "gruneisen_parameter": 0.94, "slope_cm-1_per_GPa": 3.2, "kinetic_energy_and_motion": "S 77%, Zr 23%; stretches Zr–S"}, {"frequency_cm-1": 291, "symmetry": "Ag", "allowed_in": "Raman", "gruneisen_parameter": 0.89, "slope_cm-1_per_GPa": 3.1, "kinetic_energy_and_motion": "S 96%"}, {"frequency_cm-1": 304, "symmetry": "Bu", "allowed_in": "infrared", "gruneisen_parameter": 0.85, "slope_cm-1_per_GPa": 3.1, "kinetic_energy_and_motion": "S 73%, Zr 27%; stretches Zr–S"}, {"frequency_cm-1": 330, "symmetry": "Bu", "allowed_in": "infrared", "gruneisen_parameter": 2.15, "slope_cm-1_per_GPa": 8.4, "kinetic_energy_and_motion": "S 82%, Zr 18%; stretches Zr–S"}, {"frequency_cm-1": 349, "symmetry": "Ag", "allowed_in": "Raman", "gruneisen_parameter": 1.65, "slope_cm-1_per_GPa": 6.9, "kinetic_energy_and_motion": "S 100%; stretches Zr–S"}, {"frequency_cm-1": 353, "symmetry": "Bg", "allowed_in": "Raman", "gruneisen_parameter": 1.47, "slope_cm-1_per_GPa": 6.2, "kinetic_energy_and_motion": "S 95%; stretches Zr–S"}, {"frequency_cm-1": 359, "symmetry": "Au", "allowed_in": "infrared", "gruneisen_parameter": 1.7, "slope_cm-1_per_GPa": 7.2, "kinetic_energy_and_motion": "S 88%; stretches Zr–S"}, {"frequency_cm-1": 366, "symmetry": "Bu", "allowed_in": "infrared", "gruneisen_parameter": 1.39, "slope_cm-1_per_GPa": 6.0, "kinetic_energy_and_motion": "S 81%, Zr 19%; stretches Zr–S"}, {"frequency_cm-1": 380, "symmetry": "Ag", "allowed_in": "Raman", "gruneisen_parameter": 1.34, "slope_cm-1_per_GPa": 6.1, "kinetic_energy_and_motion": "S 98%; stretches Zr–S"}], "bulk_modulus_GPa": 84, "percent_change_of_axes_for_1_percent_of_volume": {"a": 0.32, "b": 0.3, "c": 0.36}}, "structure": {"cell": {"a": 6.296, "b": 10.891, "c": 6.34, "beta": 109.24}, "sites": [["Zr", "2a", 0, 0, 0], ["Zr", "2d", 0, 0.5, 0.5], ["Zr", "4g", 0, 0.3246, 0], ["S", "4i", 0.2506, 0, 0.7536], ["S", "8j", 0.2488, 0.3318, 0.7396]], "relaxed_in": "r²SCAN", "starting_structure": "a calculated one, made by putting other elements into a structure from the Materials Project or the Crystallography Open Database and relaxing it with the learned potential PET-OMat"}, "ground_state": {"method": "r²SCAN", "program": "dft", "energy_above_hull_meV_per_atom": 0, "magnetic_order": "none"}, "notes_on_the_results": {"notes": ["If it's really a metal, free electrons largely hide the infrared lines.", "Its harmonic spectrum, by frozen waves, has a mode of 72i cm⁻¹ at the zone-boundary point q = (1, 0, 0) ≡ (0, 1, 0), so the crystal may distort at 0 K, and all of this is for the undistorted structure.", "The remaining notes are on the crystal's structure and ground state.", "Learned potentials relaxed some other structures of this formula and put them higher, and DFT didn't calculate them, so one may still be lower."]}, "run_times": {"this_property": ["r²SCAN relaxation in a fixed cell, 7 runs (10 atoms, 8×8×8 k-mesh): from 12 s (2 steps) to 51 s (3 steps) on 16 vCPUs, summing to 3.3 min.", "r²SCAN DFPT Γ-point phonons with their ground state, 3 runs (10 atoms, 8×8×8 k-mesh): 16 to 22 min each on 16 vCPUs, summing to 55 min.", "Together these used 16 vCPU-hours."]}}